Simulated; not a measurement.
{"formula": "ScPt", "space_group": "Pm-3m", "property": "relaxed structure and ground state", "method": {"name": "B3LYP", "program": "dft", "in_general": "The crystal is relaxed with density functional theory in a plane-wave PAW code, using B3LYP, a hybrid functional that was fitted to molecules, with a fifth of exact exchange, with spin. DFT starts from a learned potential's guess (PET-MAD or PET-OMat) where that lies near the starting structure, and from the starting structure too where the guess goes far. A few collinear magnetic orders are tried wherever a moment survives, and the relaxation keeps the starting symmetry unless such an order lowers it. All this is at 0 K, for perfectly ordered crystals, without zero-point energy, spin–orbit coupling, a Hubbard U or long-range dispersion forces. Here r²SCAN relaxes each crystal first and searches its magnetic orders. B3LYP then relaxes it again on a coarser k-mesh, and its energy is corrected to the usual mesh by the change that r²SCAN shows between the two. In HSE06, where we tested it, that leaves an error of about 2 meV per atom in an insulator, and up to 20 in a metal. Where both functionals give a crystal no moments and a gap of over 0.15 eV, and r²SCAN shows that the coarser mesh displaces its structure, that is corrected in the same way."}, "notes": ["B3LYP began from r²SCAN's result, and ran on a coarser k-mesh. Its energy is corrected to the usual mesh by the change that r²SCAN shows between the two, which in a metal leaves it uncertain by 5 to 20 meV per atom."], "values": {"volume_Å3_per_atom": 18.36, "density_g_per_cm3": 10.86, "formation_energy_eV_per_atom": -1.46, "band_gap_eV": 0.0, "magnetic_order": "none"}, "structure": {"cell": {"a": 3.324}, "sites": [["Sc", "1a", 0, 0, 0], ["Pt", "1b", 0.5, 0.5, 0.5]], "relaxed_in": "B3LYP", "starting_structure": "a measured one from the Crystallography Open Database", "before_relaxation": {"space_group": "Pm-3m", "cell": {"a": 3.268}, "sites": [["Sc", "1a", 0, 0, 0], ["Pt", "1b", 0.5, 0.5, 0.5]]}}, "measured": ["Measured at an unlisted temperature: a = 3.268 Å (Physical Review, Section A 137, 119, 1965; COD 1523662). The relaxed volume is 5.2% larger."], "notes_on_the_results": {"notes": ["Relaxed ScPt: space group Pm-3m, 2 atoms in the primitive cell, 18.36 Å³ per atom, 10.86 g/cm³", "Neighbours: Sc has 8 Pt at 2.88 Å and 6 Sc at 3.32 Å. Pt has 8 Sc at 2.88 Å and 6 Pt at 3.32 Å.", "Formation energy: −1.460 eV per atom, from hcp Sc (space group P6_3/mmc, ferromagnetic in the lowest state that our search found in B3LYP, unlike the real metal) and fcc Pt (space group Fm-3m, ferromagnetic in the lowest state that our search found in B3LYP, unlike the real metal).", "Magnetism: no moments. No lower state with moments came from a search in r²SCAN, or from a start with high spins in B3LYP.", "r²SCAN had relaxed the crystal to 17.72 Å³ per atom.", "Band gap (B3LYP): none, so it is a metal."]}, "run_times": {"this_calculation": ["r²SCAN single point, 6 runs (2 atoms): from 3 s (1,372 k-points) to 6 s (1,458 k-points, spin-polarised, light settings) on 4 vCPUs, summing to 29 s.", "r²SCAN relaxation, 2 runs (2 atoms, 4 steps): 7 s (2,916 k-points) and 10 s (5,488 k-points) on 4 vCPUs (Intel Xeon).", "B3LYP single point, 3 runs (2 atoms, 1,372 k-points): from 32 s to 5.1 min (spin-polarised) on 16 vCPUs, summing to 6.7 min.", "B3LYP relaxation (2 atoms, 1,372 k-points, 5 steps): 4.8 min on 16 vCPUs (Intel Xeon).", "Together these used 3.1 vCPU-hours."]}}